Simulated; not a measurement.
{"formula": "Ti6P2O", "space_group": "C2/m", "property": "Bader charges", "method": {"name": "r²SCAN, with Bader's analysis of the density", "program": "our DFT code", "known_error": "In our tests on over 100 crystals, our DFT code's and VASP's mean charges of an element differed by 0.01 e in the median, and by about 0.3 e at most, in perchlorates, where our DFT code's match a calculation with all the electrons."}, "notes": ["Sites are numbered by element in the order of the structure's list, and are given only where an element's atoms differ by 0.05 e or more.", "A Bader charge is not an oxidation state: in a salt it's usually smaller, and in an alloy it also counts how the atoms share the space.", "Our own script averages the atoms' charges, and gives any maximum of the density on a bond between two like atoms of a non-metal or metalloid to those atoms.", "Electrons between the atoms, as in an electride, count as an atom's unless the density has a maximum there."], "values": {"mean_charges_e": {"Ti": 0.95, "P": -2.1, "O": -1.48}, "charges_of_unlike_sites_e": {"Ti1": 0.97, "Ti2": 0.72, "Ti3": 1.16}, "mean_basin_volumes_Å3": {"Ti": 12.1, "P": 20.6, "O": 10.1}}, "structure": {"cell": {"a": 9.836, "b": 3.282, "c": 7.684, "beta": 91.19}, "sites": [["Ti", "4i", 0.0554, 0, 0.7404], ["Ti", "4i", 0.3602, 0, 0.5562], ["Ti", "4i", 0.3626, 0, 0.9527], ["P", "4i", 0.2495, 0, 0.2512], ["O", "2a", 0, 0, 0]], "relaxed_in": "r²SCAN", "starting_structure": "a calculated one from the Materials Project"}, "ground_state": {"method": "r²SCAN", "program": "our DFT code", "energy_above_hull_meV_per_atom": 17, "magnetic_order": "none"}, "run_times": {"this_property": ["Our DFT code, r²SCAN single point with Bader charges (9 atoms, 750 k-points): 17 s on 16 vCPUs (AMD EPYC)."]}}